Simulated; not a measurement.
{"formula": "Sc6TiSe8", "space_group": "Fm-3m", "property": "altermagnetism and spin splitting", "method": {"name": "r²SCAN", "program": "dft", "known_error": "Its classing of a given order agreed with a second analysis for all 137 antiferromagnets in our tests, so it is as sure as the calculated order and structure."}, "notes": ["These values belong to the calculated collinear order, which may well not be the real one, and another order would have others.", "The remaining notes are on the crystal's structure and ground state.", "Without a U, r²SCAN can turn an insulating sulfide or selenide with moments into a metal, as r²SCAN did GaV₄S₈ in our tests, though most such metals had no gap in HSE06 either.", "r²SCAN can give a metal moments that are too large, or that the real one lacks, and can choose the wrong order."], "values": {"is_altermagnet": false, "largest_spin_moment_within_a_sphere_μB": 1.34}, "structure": {"cell": {"a": 10.839}, "sites": [["Sc", "24d", 0, 0.25, 0.25], ["Ti", "4a", 0, 0, 0], ["Se", "8c", 0.25, 0.25, 0.25], ["Se", "24e", 0.2497, 0, 0]], "relaxed_in": "r²SCAN", "starting_structure": "a calculated one from the Alexandria database"}, "ground_state": {"method": "r²SCAN", "program": "dft", "energy_above_hull_meV_per_atom": 31, "magnetic_order": "antiferromagnetic"}, "notes_on_the_results": {"notes": ["In the calculated order, spins are opposed in 2/3 of the Ti–Ti pairs at 7.66 Å and in none at 10.84 Å. The real crystal's pattern can be another.", "It isn't an altermagnet, since a translation takes one spin's atoms to the other's, which makes the two spins' bands the same at every k-point. None of the orders that were searched is one."]}}